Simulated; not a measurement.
{"formula": "CdTe", "space_group": "F-43m", "property": "the electronic and static permittivities, Born charges and optical vibrations at Γ", "method": {"name": "the dielectric response, starting from the crystal as relaxed in RPBE", "program": "our DFT code", "run_in": "RPBE", "as_run": ["Our DFT code calculated the response to a field and the vibrations at Γ by perturbation theory in RPBE, for the relaxed crystal. The k-mesh may be coarse for the vibrations. It wasn't refined further, since a small error in their forces would change the static permittivity by under 4%."], "by_quantity": ["birefringence: RPBE, of the electrons alone, at long wavelengths; in size", "refractive index: RPBE, of the electrons alone, at long wavelengths"], "in_general": "Perturbation theory gives the electronic permittivity and, except in most magnets, the Born charges. Where it can't take the ground state's functional, another stands in. Harmonic vibrations give the ions' part. Against measurements, r²SCAN's electronic permittivity was typically 5% off (HSE06's 2%), at worst 31% high or 66% low, and the top frequency 3%. Across 120 crystals, r²SCAN's static permittivity was typically 4% off below 20, and 21% above. Our DFT code gives the electrons' response and force constants. A repeat uses VASP. Our own scripts take slopes where runs give only forces or Berry phases, impose symmetry and sum rules, find the modes, and apply Gonze and Lee's formulas.", "caveats": ["In our tests r²SCAN's ε∞ was 7% above measurement in GaAs, but 29% in Cu₂O, whose band edge has d states."]}, "notes": ["Our DFT code calculated the response to a field and the vibrations at Γ by perturbation theory in RPBE, for the relaxed crystal. The k-mesh may be coarse for the vibrations. It wasn't refined further, since a small error in their forces would change the static permittivity by under 4%."], "caution": "Some of these results are doubtful; see the notes after them.", "values": {"electronic_permittivity": 8.81, "static_permittivity": 13.0, "refractive_index": 2.969, "birefringence": 0, "lowest_optical_vibration_at_Γ_in_cm⁻¹": 121, "highest_vibration_at_Γ_without_the_longitudinal_shift_in_cm⁻¹": 121, "highest_vibration_at_Γ_with_the_longitudinal_shift_in_cm⁻¹": 147}, "structure": {"cell": {"a": 6.719}, "sites": [["Cd", "4a", 0, 0, 0], ["Te", "4c", 0.25, 0.25, 0.25]], "relaxed_in": "RPBE", "starting_structure": "a measured one from the Crystallography Open Database"}, "notes_on_the_results": {"notes": ["Electronic permittivity ε∞, with the ions held: 8.81. Well below the gap and above the vibrations, the mean gives a refractive index of 2.969. In RPBE, whose gaps are usually too narrow, the least direct gap is only 0.60 eV, so the index and the figures that follow from it may be too large. In our tests r²SCAN's ε∞ was 7% above measurement in GaAs, but 29% in Cu₂O, whose band edge has d states.", "Born charges in e, as means over directions: Cd +2.38, Te −2.38.", "Static permittivity, with the ions free and the cell held: 13.0. The ions' part comes from the vibration at 121 cm⁻¹, whose kinetic energy is 53% Cd and 47% Te.", "Optical vibrations at Γ, without the longitudinal shift, in cm⁻¹: 121* (×3). Those marked * are infrared-active. With the field that a long polar wave brings, the highest frequency in any direction is 147 cm⁻¹."], "on_the_method": {"caveats": ["In RPBE, whose gaps are usually too narrow, the least direct gap is only 0.60 eV, so the index and the figures that follow from it may be too large."]}}, "run_times": {"this_calculation": ["Our DFT code, RPBE DFPT Γ-point phonons, permittivity and Born charges with their ground state (2 atoms, 8×8×8 k-mesh, 10×10×10 non-uniform k-mesh for the field's response in a reduced basis): 37 s on 4 vCPUs (Intel Xeon)."]}}